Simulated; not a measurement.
{"formula": "Fr2KYbCl6", "space_group": "Fm-3m", "property": "effective masses", "method": {"name": "r²SCAN+rVV10 without spin–orbit coupling or phonons, as the bare bands' conductivity masses, averaged over each edge's carriers at 300 K", "program": "The DFT code and BoltzTraP2 26.3.1"}, "notes": ["The distance to the next band is the least at one k-point, among the states within 0.1 eV of the edge.", "The masses are averaged over magnetic domains.", "A density-of-states mass is that of one band with both spins which would hold as many carriers.", "Spin–orbit coupling on its heavy atoms can change the masses markedly.", "Spin–orbit coupling splits a degenerate valence top, and in our tests on nine cubic crystals made the holes' density-of-states mass 1.8 times lighter.", "The moments are held in their order, which a real crystal may have lost at 300 K. Another order, even of nearly the same energy, can halve or double a heavy mass.", "The remaining notes are on the crystal's structure and ground state.", "Nearly all the compounds of Fr from which the hull is built are copies of like elements' compounds, so a missing competing phase is likelier than usual.", "r²SCAN binds trivalent Yb too weakly, by about 0.6 eV for each Yb atom beyond its usual error, and divalent YbCl₂ by 0.4, in our tests against measurement. It also puts Yb's filled 4f levels too high, which narrows the gap of a compound of divalent Yb or closes it.", "Beside the open 4f shell of trivalent Ce, Eu or Yb, the gap in r²SCAN+rVV10 usually opens at the 4f levels, and was 4 to 8 times too narrow in our tests on five oxides.", "With spin–orbit coupling a gap in r²SCAN+rVV10 is usually too narrow, so it needn't be nearer the real one than the gap without.", "r²SCAN+rVV10 can choose the wrong magnetic order, or give one to a crystal that really has none."], "caution": "Some of these results are doubtful; see the notes after them.", "values": {"electron_mass_mₑ": 33, "electron_density_of_states_mass_mₑ": 7.7, "effective_density_of_conduction_states_at_300_K_per_cm3": 5.4e+20, "conduction_bottom_at": "L", "distance_to_the_next_conduction_band_of_its_spin_eV": 4.73, "distance_to_the_conduction_bottom_of_the_other_spin_eV": 4.82, "hole_mass_mₑ": 6.0, "hole_density_of_states_mass_mₑ": 4.2, "effective_density_of_valence_states_at_300_K_per_cm3": 2.2e+20, "valence_top_at": "Γ", "distance_to_the_next_valence_band_of_its_spin_eV": 0.0, "distance_to_the_valence_top_of_the_other_spin_eV": 0.15}, "structure": {"cell": {"a": 11.031}, "sites": [["Fr", "8c", 0.25, 0.25, 0.25], ["K", "4a", 0, 0, 0], ["Yb", "4b", 0.5, 0.5, 0.5], ["Cl", "24e", 0.2663, 0, 0]], "relaxed_in": "r²SCAN+rVV10", "starting_structure": "a guess, made by putting other elements into another crystal's structure, with its cell estimated from like compounds, by learned potentials and a fit to DFT's volumes"}, "ground_state": {"method": "r²SCAN+rVV10", "program": "dft", "energy_above_hull_meV_per_atom": 0, "magnetic_order": "ferromagnetic", "kind_of_order_is_decided_in_this_method": false}, "notes_on_the_results": {"notes": ["Two bands of one spin meet at the valence top, to within 5 meV.", "The gap of these bands, 0.77 eV, is well under HSE06's, 3.87, so their edges may be other states than the real ones, or have other shapes.", "The remaining notes are on the crystal's structure and ground state.", "The magnetic order is undecided, since the lowest states are too close to rank with confidence. The spins lie 7.8 Å or more apart and hardly couple, so they would be paramagnetic at all but the lowest temperatures.", "A distortion to a lower symmetry strains the crystal by up to 0.4% and shifts atoms by up to 0.01 Å, which is averaged out in the structure that is given."], "on_the_method": {"known_error": "We have no test on magnets or on bands as narrow as its electrons' and holes', whose masses depend strongly on the functional, and whose real carriers often hop as small polarons."}}, "run_times": {"this_property": ["r²SCAN+rVV10 single point with band energies, 5 runs (10 atoms, 5×5×5 k-mesh, spin-polarised): from 29 s (bands at 3 k-points) to 1.9 min (bands at 320 k-points) on 16 vCPUs (Intel Xeon), summing to 6.0 min.", "BoltzTraP2, band interpolation and Boltzmann transport (10 atoms, 15 bands, 124 irreducible k-points): 8 s on 4 vCPUs (AMD EPYC).", "Together these used 96 vCPU-minutes."]}}